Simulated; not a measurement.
{"formula": "La2NiPtN", "space_group": "P4/mmm", "property": "orbital make-up of the electronic states", "method": {"name": "r²SCAN, with Löwdin's projections of the states", "program": "our DFT code", "known_error": "In our tests on 61 crystals, our DFT code and VASP agreed within 0.05 eV on a centre and 1 point on a share nine times in ten, but another choice of orbitals often changes a share by 10 to 60% of itself, and typically moves a centre by 0.1 eV, or by 0.3 for an early metal's d and 0.7 for a metal's p."}, "notes": ["Our DFT code projects the states on free atoms' orbitals, made orthogonal by Löwdin's method, and our own script averages over energy, so counts and shares are approximate.", "A shell's centre is the mean energy of the middle 80% of its filled states, over all its element's atoms, and its marks are the means around their 10% and 90% points. Its count includes its share of the bonds, so a formally empty shell has one too.", "What a shell has below the lowest energy that is counted, as in the 2s bands of N, O and F, is left out, so its count can be short.", "Energies are from the Fermi level, and states are counted down to −12 eV. A shell may have gaps between its marks, so its centre is a mean and needn't be a level. Weight in a distant band can pull a mark far out, and the centre too.", "Densities of states are of both spins, and are converged to about 5%, except beside narrow peaks and in dips. Those at the Fermi level are averaged over about 0.1 eV, so beside a steep edge they take in its tail.", "The rest of the states lies in shells that aren't named, such as most elements' outer s, or in no orbital, as between the atoms. Most metals' empty p shells aren't projected on, so their neighbours' counts and shares take in part of that weight.", "The d shell of La is wide enough to take in part of the neighbours' states, so its weight in the filled states and at the Fermi level can be too high.", "The f shell of La is empty in the free atom, so its count is mixed in from other states, and its weight in the filled states and at the Fermi level depends much on the projection.", "These states are calculated without spin–orbit coupling, which would split Pt 5d."], "caution": "The crystal's structure or ground state is in some doubt; see the notes after the results.", "values": {"filled_shells": {"La 5d": {"electrons_per_atom": 1.9, "centre_eV": -2.91, "lower_mark_eV": -4.8, "upper_mark_eV": -0.4}, "La 4f": {"electrons_per_atom": 0.2, "centre_eV": -2.46, "lower_mark_eV": -4.4, "upper_mark_eV": -0.3}, "Ni 3d": {"electrons_per_atom": 8.6, "centre_eV": -2.19, "lower_mark_eV": -4.3, "upper_mark_eV": -1.0}, "Pt 5d": {"electrons_per_atom": 9.0, "centre_eV": -3.35, "lower_mark_eV": -3.9, "upper_mark_eV": -2.4}, "N 2p": {"electrons_per_atom": 4.1, "centre_eV": -4.18, "lower_mark_eV": -6.2, "upper_mark_eV": -1.4}}, "states_at_the_fermi_level_per_eV_per_atom": 0.64, "mean_states_per_eV_per_atom_in_ranges_from_the_fermi_level": {"−1.5 to 0 eV": 0.49, "−0.3 to 0 eV": 0.55, "0 to 0.3 eV": 0.78, "0 to 1.5 eV": 0.76}, "shares_at_the_fermi_level_percent": {"La 5d": 40, "Ni 3d": 26, "N 2p": 7, "La 4f": 6, "Pt 5d": 4, "the rest": 17}, "states_at_the_fermi_level_per_eV_per_atom_of_its_element": {"La 5d": 0.64, "La 4f": 0.093, "Ni 3d": 0.83, "Pt 5d": 0.13, "N 2p": 0.24}}, "structure": {"cell": {"a": 5.183, "c": 3.667}, "sites": [["La", "2e", 0, 0.5, 0.5], ["Ni", "1a", 0, 0, 0], ["Pt", "1c", 0.5, 0.5, 0], ["N", "1b", 0, 0, 0.5]], "relaxed_in": "r²SCAN", "starting_structure": "a calculated one from the Alexandria database"}, "ground_state": {"method": "r²SCAN", "program": "our DFT code", "energy_above_hull_meV_per_atom": 112, "magnetic_order": "ferromagnetic", "kind_of_order_is_decided_in_this_method": false}, "notes_on_the_results": {"notes": ["Within 1.5 eV of the Fermi level the density of states, per eV and atom and averaged over about 0.1 eV, is highest (0.92) at +1.05 eV. Within 1.5 eV of the Fermi level it is lowest (0.38) at −0.55 eV.", "The remaining notes are on the crystal's structure and ground state.", "The magnetic order is undecided, since the lowest states are too close to rank with confidence. DFT often gives a metal weak moments that the real one lacks, so this one's may not be real."]}, "run_times": {"this_property": ["Our DFT code, r²SCAN single point with density of states, 2 runs (5 atoms, 3,042-point k-mesh for the density of states, spin-polarised): 42 s (490 k-points) and 50 s (1,815 k-points) on 16 vCPUs (Intel Xeon)."]}}